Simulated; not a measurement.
{"formula": "Ca2AgAu6", "space_group": "P-3m1", "property": "plasma frequency and Fermi velocity", "method": {"name": "r²SCAN", "program": "The DFT code and BoltzTraP2 26.3.1", "known_error": "In our tests on 28 metals, its plasma frequencies missed the measured ones by 13% in the median and were mostly too high, most of all in the magnets Fe and FeSn, at 1.7 and 2.6 times the measured."}, "notes": ["BoltzTraP2 interpolated the bands from 2436 irreducible k-points. The sums over the Fermi surface are at 300 K, without spin–orbit coupling. The plasma frequency is Drude's, unscreened. All electrons are taken to have one mean free path λ, which isn't calculated. Correlations that make electrons heavier are left out."], "structure": {"cell": {"a": 5.781, "c": 6.466}, "sites": [["Ca", "2d", "1/3", "2/3", 0.1405], ["Ag", "1a", 0, 0, 0], ["Au", "6i", 0.1739, 0.8261, 0.6763]], "relaxed_in": "r²SCAN", "starting_structure": "a calculated one from the Alexandria database"}, "values": {"plasma_frequency_eV": 5.13, "rms_fermi_velocity_1e5_m_per_s": 7.27, "resistivity_times_mean_free_path_1e-16_ohm_m2": 14.9, "lowest_plasma_frequency_eV": 4.43, "highest_plasma_frequency_eV": 5.45, "resistivity_times_mean_free_path_along_best_axis_1e-16_ohm_m2": 13.4, "resistivity_times_mean_free_path_along_worst_axis_1e-16_ohm_m2": 19.3}, "ground_state": {"method": "r²SCAN", "program": "dft", "energy_above_hull_meV_per_atom": 58, "magnetic_order": "none"}, "notes_on_the_results": {"notes": ["The plasma frequency is 5.45 eV in the ab plane and 4.43 along c, with a root mean square of 5.13. On their own k-mesh, these sums have 0.40 states per eV and atom at the Fermi level.", "The resistivity times λ is 13.4 × 10⁻¹⁶ Ω m² in the ab plane and 19.3 along c, with a harmonic mean of 14.9."]}, "run_times": {"this_property": ["r²SCAN single point with band energies (9 atoms, 288 k-points, bands at 55 k-points): 22 s on 4 vCPUs (AMD EPYC).", "r²SCAN single point with band energies, 10 runs (9 atoms, 288 k-points): from 13 s (bands at 131 k-points) to 26 s (bands at 812 k-points) on 16 vCPUs, summing to 3.4 min.", "BoltzTraP2, band interpolation and Boltzmann transport, 5 runs (9 atoms, 6 bands): from 8 s (55 irreducible k-points) to 37 s (2,436 irreducible k-points) on 4 vCPUs (AMD EPYC), summing to 74 s.", "Together these used 61 vCPU-minutes."]}}